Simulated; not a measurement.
{"fragment": "SiHCl3", "formula": "SiHCl3", "face": "Mo(321)", "about": "Part of a network of reactions for the thermal atomic layer deposition of Mo on itself. The slab was cut from the crystal at rev-vdW-DF2's lattice (a = 3.149 Å), and is 8.2 Å thick, with its lowest 45% of atoms held. It has narrow (110) terraces, between close-packed steps. In rev-vdW-DF2's tests of this slab with Cl, CO and an adatom, a finer k-mesh than the energies' moved an energy of adsorption by up to 0.02 eV (0.9%), a wider cell (where the site was the same) by 0.010 eV (0.5%), and more held layers by 0.007 eV (0.4%), where the percentages are of those energies' mean size.", "method": "Plane-wave PAW DFT. rev-vdW-DF2 made the structures and vibrations, from starts that learned potentials proposed, and r²SCAN+rVV10, optB88-vdW and RPBE are single points on those structures. optB88-vdW is close kin to rev-vdW-DF2, so their agreement shows little, and RPBE has no dispersion, so it binds large fragments too weakly. A star marks what is adsorbed. Each fragment is alone in its cell on a clean face, where a film that grows is crowded and rough. Energies are electronic, with no zero-point energy unless they say so. The slab is Mo66, with its lowest 30 atoms held, in a cell of 1.11 nm² by 27.5 Å, with a dipole correction. Its k-mesh is 2×2 shifted for structures and 3×3 for energies, which are extrapolated from a Gaussian smearing of 0.2 eV. Each energy had a search for lower electronic states. rev-vdW-DF2's also tested for a magnet, and the other methods have spin only where it found one. Free molecules and solids were relaxed in rev-vdW-DF2 too, in cells and meshes of their own, and each method has one cutoff for them and the slab. Atoms count as bonded within 1.22 times the sum of their covalent radii plus 0.1 Å, and hollows of different stacking aren't told apart. Wavenumbers are with the slab held still, so by the reduced mass the stretch of a bond to one of its atoms is too low, by up to about half where that atom is much the lighter.", "search": "The learned potential PET-MAD relaxed 112 starts, which were made by bringing the free molecule down onto the face, so a form that lies behind a barrier isn't among them. It then tried 64 changes to the lowest. Another learned potential relaxed 144 more starts. DFT relaxed 5 of the proposed structures.", "known_errors": ["Against 9 binding energies of H, O and small molecules on Ru, Rh and Ir, derived from measurements, the mean absolute error was 0.33 eV (29% of the mean size) in rev-vdW-DF2, 0.49 (43%) in r²SCAN+rVV10, 0.33 (29%) in optB88-vdW and 0.29 (25%) in RPBE. In rev-vdW-DF2, all of them were too strong. RPBE's error is mostly that of NH₃ and two alkanes, which it binds too weakly or not at all. In rev-vdW-DF2, 7 differences between them of over 0.2 eV (0.61 on average) were 25% off, and 100% had the right sign. So rev-vdW-DF2 missed our pass mark (0.2 eV and 25%, with differences under 50% off and 85% right in sign). Trends between faces are barely tested. No measured case had a halogen, a precursor or a large ligand, or was on Mo or a compound.", "A random 75 early fragments were searched again, about three times as hard and from another seed. In rev-vdW-DF2 that found a state over 0.1 eV lower (3% of a mean formation energy) in 6 of them, by at most 0.8 eV. The larger ones among them had had about 50 to 65 starts on PET-MAD, where later ones have 112."], "first_starts_that_became_something_else_on_PET-MAD": {"SiCl* + 2 Cl* + H*": 43, "3 Cl* + H* + Si*": 5, "SiHCl2* + Cl*": 4, "SiCl3* + H*": 3, "others": 2}, "adsorption_energy_eV": {"reaction": "SiHCl3(g) → SiHCl3*", "rev-vdW-DF2": -0.88, "r²SCAN+rVV10": -0.99, "optB88-vdW": -0.92, "RPBE": 0.07, "range": "1.06 eV, 148% of their mean size (0.11 eV without RPBE)", "signs": "differ, but only by RPBE's"}, "formation_energy_eV": {"reaction": "3 HCl(g) + SiH4(g) → SiHCl3* + 3 H2(g)", "rev-vdW-DF2": -3.3, "r²SCAN+rVV10": -3.53, "optB88-vdW": -3.41, "RPBE": -2.07, "range": "1.46 eV, 47% of their mean size (0.23 eV without RPBE)", "signs": "agree"}, "desorption": {"about": "Whole, by detailed balance with an ideal gas, assuming that every collision sticks with no barrier, on 15 sites a nm². It may react sooner. The adsorbate's atoms vibrate harmonically on a rigid slab, with imaginary modes and those under 50 cm⁻¹ raised to that, which understates the entropy of what is loosely bound.", "°C": [200, 300, 400], "rev-vdW-DF2_zero_point_change_on_adsorbing_eV": -0.02, "free_energy_of_adsorption_at_10_Pa_eV": {"rev-vdW-DF2": [0.31, 0.54, 0.78], "r²SCAN+rVV10": [0.19, 0.43, 0.66], "optB88-vdW": [0.27, 0.51, 0.74]}, "log10_rate_constant_per_s": {"rev-vdW-DF2": [7.1, 8.6, 9.6], "r²SCAN+rVV10": [5.9, 7.6, 8.7], "optB88-vdW": [6.7, 8.2, 9.3], "range": [1.2, 1.0, 0.9]}, "unbound_at_this_structure_or_too_weakly_bound_for_a_rate_in": ["RPBE"]}, "in_rev-vdW-DF2": {"bonded": "Cl to 1 Mo (×2)", "bonds_to_the_slab_Å": {"Cl4–Mo(s)": [2.62], "Cl5–Mo(s)": [2.62]}, "own_bonds_Å": {"Cl1–Si2": 2.05, "Si2–H3": 1.5, "Si2–Cl4": 2.11, "Si2–Cl5": 2.11}, "bader_charge_e": -0.19, "bader_charges_e": {"Cl1": -0.72, "Si2": 2.62, "H3": -0.6, "Cl4": -0.75, "Cl5": -0.75}, "work_function_eV": {"clean": 4.45, "with_it": 4.1}, "d_band_centre_of_the_bonded_atoms_when_clean_eV": -0.15, "largest_move_of_a_slab_atom_Å": 0.13, "wavenumbers_cm-1": "21 30 47 54 91 96 166 171 194 379 466 528 606 694 1987", "poses_and_their_eV_above_it_on_the_structures_mesh": [["Cl to 1 Mo (×2)", 0.0], ["Cl to 1 Mo (×2)", 0.15], ["Cl to 1 Mo (×2)", 0.19]], "structure_Å": "Cl1 0.00 0.00 4.57; Si2 -0.51 -0.63 2.68; H3 0.19 0.08 1.56; Cl4 -0.14 -2.70 2.59; Cl5 -2.60 -0.45 2.47; Mo(s) -0.67 -3.27 0.08; Mo(s) -2.74 -1.37 0.02"}, "doubts": ["Some of these results are doubtful; see the notes after them."], "notes_on_the_results": {"doubts": ["In DFT 2 of its 5 starts didn't stay whole, and the lowest of those became SiCl* + 2 Cl* + H*, so this minimum may be a high and short-lived one, whose energy is no guide to how strongly the face binds it."]}, "run_times": ["a search for a fragment's poses with the learned potential PET-MAD (71 atoms): 518 s on 16 vCPUs (AMD EPYC).", "relaxations with a learned potential, and not DFT (71 atoms): 24 s on one shared H100.", "rev-vdW-DF2 relaxation of a slab, 6 runs (66 to 71 atoms): 29 to 425 s each on 16 vCPUs (AMD EPYC, Intel Xeon).", "rev-vdW-DF2 single point on a slab, with a search for lower electronic states, 3 runs (66 to 71 atoms): 27 to 526 s each on 16 vCPUs (AMD EPYC).", "r²SCAN+rVV10 single point on a slab, with a search for lower electronic states, 2 runs (66 to 71 atoms): 185 to 265 s each on 16 vCPUs (AMD EPYC).", "optB88-vdW single point on a slab, with a search for lower electronic states, 2 runs (66 to 71 atoms): 40 to 106 s each on 16 vCPUs (AMD EPYC).", "RPBE single point on a slab, with a search for lower electronic states, 2 runs (66 to 71 atoms): 35 to 207 s each on 16 vCPUs (AMD EPYC, Intel Xeon).", "rev-vdW-DF2 force constants of an adsorbate by finite differences in the DFT code (71 atoms): 695 s on 16 vCPUs (Intel Xeon)."]}